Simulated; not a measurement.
{"formula": "Rb2GeF6", "space_group": "Fm-3m", "property": "relaxed structure and formation energy", "method": {"name": "r²SCAN", "program": "dft", "known_error": "On oxides and halides in our tests, it missed measured formation enthalpies by 0.07 eV per atom and volumes by 1% on average. Its competing phases and elements may have used any of our builds. Put on one zero, their energies agreed within 0.13 meV per atom in nine of ten, but about one magnetic run in fifty ended in another state."}, "notes": ["A learned potential took the relaxation's first steps, and DFT finished it. No distortion of lower symmetry was looked for, except any that an order of spins or orbitals brings, so the crystal may be unstable against one.", "The hull is built from a list of measured and predicted phases of these elements, in the same method. Most of those were relaxed by a learned potential and then loosely by DFT, which in a few left the potential's cell as it was.", "The formation energy is relative to bcc Rb, diamond Ge and F₂ molecules.", "The gap of a halide in r²SCAN is typically 25 to 35% too narrow, by our tests."], "structure": {"cell": {"a": 8.508}, "sites": [["Rb", "8c", 0.25, 0.25, 0.25], ["Ge", "4a", 0, 0, 0], ["F", "24e", 0.2122, 0, 0]], "relaxed_in": "r²SCAN", "before_relaxation": {"source": "a calculated one from the Materials Project", "space_group": "Fm-3m", "cell": {"a": 8.443}, "sites": [["Rb", "8c", 0.25, 0.25, 0.25], ["Ge", "4a", 0, 0, 0], ["F", "24e", 0.2146, 0, 0]]}}, "values": {"formation_energy_eV_per_atom": -3.001, "energy_above_hull_meV_per_atom": 0, "cohesive_energy_eV_per_atom": 4.18, "band_gap_eV": 7.34, "gap_is_direct": true, "least_direct_gap_eV": 7.34, "density_g_per_cm3": 3.86, "volume_Å3_per_atom": 17.11, "magnetic_order": "none", "dimensions_of_bonding": 3, "is_polar": false, "nearest_neighbours_Å": {"Ge–F": 1.81, "Rb–F": 3.03}, "neighbours": {"Rb": "12 F at 3.03 Å [distorted RbF₁₂ cuboctahedron]", "Ge": "6 F at 1.81 Å [GeF₆ octahedron]", "F": "1 Ge at 1.81 Å and 4 Rb at 3.03 Å"}, "shortest_distances_of_other_pairs_Å": {"Rb–Ge": 3.68}, "lowest_mixture_of_other_formulas": [{"formula": "Rb3GeF7", "space_group": "P4/mbm", "share_of_atoms": 0.611, "formation_energy_eV_per_atom": -2.981, "structure_is_from": "the Materials Project"}, {"formula": "RbGeF5", "space_group": "Pmc2_1", "share_of_atoms": 0.389, "formation_energy_eV_per_atom": -2.874, "structure_is_by_analogy": true}], "energy_above_that_mixture_meV_per_atom": -61}, "measured": ["Measured on Rb2GeF6 (P63mc): volume 16.35 Å³/atom (diffraction)."], "notes_on_the_results": {"notes": ["Another structure of this formula, a measured one (COD 4124692) in space group P-3m1, lies 3 meV per atom below the crystal, which counts as a tie, and its volume is about 9% smaller.", "The relaxed crystal is itself among the listed phases, one from the Materials Project, and the Materials Project or the COD lists a sample in its space group.", "No moments survive from a start with parallel spins.", "The band gap is direct, at Γ."]}, "run_times": {"relaxation_and_ground_state": ["r²SCAN single point, 2 runs (9 atoms): 6 s (4×4×4 k-mesh, spin-polarised) and 8 s (6×6×6 k-mesh) on 4 vCPUs (Intel Xeon).", "r²SCAN relaxation (9 atoms, 4×4×4 k-mesh, 6 steps): 6 s on 4 vCPUs (Intel Xeon 6975P-C).", "r²SCAN single point with band energies, 2 runs (9 atoms, 4×4×4 k-mesh): 5 s (bands at 2 k-points) and 7 s (bands at 32 k-points) on 4 vCPUs (AMD EPYC).", "Together these used 2.1 vCPU-minutes."]}}